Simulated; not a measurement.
{"formula": "Zr9Re4B", "space_group": "P6_3/mmc", "property": "optical response and colour of a metal", "method": {"name": "r²SCAN", "program": "dft", "known_error": "In our tests on 21 metals, its reflectance near 633 nm missed the measured one by 4 percentage points in the median, but by 19 to 28 in copper, TiN and AuAl₂, and in an earlier test by 38 in VN."}, "notes": ["The spectrum is that of independent particles, without local fields or spin–orbit coupling. The free electrons' damping isn't calculated, but taken as 0.1 eV. The transitions between bands are smeared by 0.1 eV, and their lifetimes, which would smooth peaks and dips, are left out.", "A reflectance is a flat surface's at normal incidence, and the colour is that of its mirror reflection in daylight. They and ε are means over polarisations. The film is free-standing and has that mean ε, and the sunlight is AM1.5G. The sphere is far smaller than the wavelength, and a value for a range is a mean over photon energy.", "The lowest plasmon is taken as the first energy at which ε₁ rises through zero with an ε₂ under 2, or under 5 if that zero is sharp. The strongest peak of energy loss can lie far higher. Over 8 eV ε₁ often grazes zero, so the plasmon can be many eV wide, and another zero could have counted. Its energy hasn't been tested against measurement."], "structure": {"cell": {"a": 8.505, "c": 8.645}, "sites": [["Zr", "6h", 0.5402, 0.0804, 0.25], ["Zr", "12k", 0.2005, 0.401, 0.0557], ["Re", "2a", 0, 0, 0], ["Re", "6h", 0.8924, 0.7848, 0.25], ["B", "2c", "1/3", "2/3", 0.25]], "relaxed_in": "r²SCAN", "starting_structure": "a calculated one from the Materials Project"}, "values": {"unscreened_plasma_energy_of_free_electrons_eV": 1.91, "least_unscreened_plasma_energy_over_polarisations_eV": 1.62, "polarisation_of_plasmon_and_onset": "along c", "lowest_plasmon_eV": 19.3, "interband_onset_eV": null, "reflectance_percent": {"450 nm": 55, "550 nm": 56, "633 nm": 55, "650 nm": 55}, "permittivity_at_633_nm": {"ε1": 7.8, "ε2": 27}, "interband_ε2": {"0.5 eV": 64, "0.75 eV": 57, "1 eV": 47, "1.25 eV": 36, "1.5 eV": 29, "2 eV": 28, "3 eV": 19, "5 eV": 11}, "colour_CIELAB": {"L*": 80, "a*": -1, "b*": 1, "C*": 1}, "sunlight_absorbed_by_an_opaque_piece_percent": 42, "daylight_through_a_10_nm_film_percent": 16, "width_of_hyperbolic_range_eV": 0.0, "absorption_of_a_small_sphere_in_water_um2_per_um3": {"400 to 700 nm": 11, "700 to 1350 nm": 4.2}, "mean_interband_ε2_from_800_to_2500_nm": 46}, "ground_state": {"method": "r²SCAN", "program": "dft", "energy_above_hull_meV_per_atom": 12, "magnetic_order": "none"}, "notes_on_the_results": {"notes": ["The free electrons' plasma energy is 1.91 eV (1.6 across c and 2.4 along c). The plasmon is given for light polarised along c, where the crystal conducts best. That polarisation's ε₁ first rises through zero at 0.48 eV, but with an ε₂ of 64 that is too damped to count as a plasmon. The lowest zero that is sharp, or has little loss, is the plasmon at 19.30 eV.", "For light polarised along c, the ε₂ of the transitions between bands is already over 1 at 0.3 eV, the lowest energy that is looked at, so no onset is given. A clear window, in which it stays under 1 just above the plasmon, is looked for only where the plasmon lies under 5 eV.", "The absorption of a small sphere of it in water has no strong, clear peak between 0.5 and 5 eV, but rises to 47 μm² per μm³ by 5 eV. The sphere's plasmon needs ε₁ near −3.5 and a small ε₂.", "From 2.97 eV to 3.17 eV, ε₁ is negative for one polarisation and positive for another, and that is the widest of several such stretches. But to count as hyperbolic it has to be larger in size than ε₂ in both, and no such range is 0.05 eV wide. Within that stretch it comes nearest at 3.08 eV, where ε is −2.7 + 18i across c and 0.69 + 20i along c."]}, "run_times": {"this_property": ["r²SCAN single point with independent-particle optics (28 atoms, 5×5×5 k-mesh, 459 bands, k·p interpolation between the k-points): 89 s on 16 vCPUs (AMD EPYC)."]}}